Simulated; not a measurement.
{"film": "amorphous In–Ga–Zn oxide (In:Ga:Zn = 1:1:2)", "defect": "one added H", "method": "Plane-wave PAW DFT in VASP 6.6.1, with the potentials In_d, Ga_d_GW, Zn, O and H, at 450 eV, in a periodic amorphous cell of about 72 metal atoms, made self-consistent at the one k-point (¼, ¼, ¼). Each run begins with a rough one in PBEsol, which in a charged cell gives a BRMIX warning, as it starts from neutral atoms. Every run is a single point at a structure that r²SCAN relaxed in our DFT code, in a cell that a learned potential had quenched. A defect's structure is a minimum from a search about one site. It needn't be the lowest there, nor its charge the stable one. The cell has one defect for about 100 O, and a uniform background cancels any charge. Its O are matched to the perfect film's by the least movement, which also names any vacant site, and a distance from the defect is from the nearest of that site and its H. r²SCAN and LAK are meta-GGAs, and HSE06 is a screened hybrid. A shift is a core electron's binding energy, as XPS sees it, less its element's mean in the perfect cell. An initial-state shift has no hole, and is that of the depth of r²SCAN's 1s level, for the metals too. A shift with the hole comes from the cost in total energy of taking an electron from one atom's O 1s, In 3d, Ga 2p or Zn 2p shell and out of the cell, while the valence electrons relax, without spin, and the atoms and the other core electrons are held. That cost less the 1s level's depth is set against its mean over eight O, or two atoms of that metal, drawn at random from the perfect cell, and the difference is added to the initial-state shift. A defect's cell is aligned with the perfect one on the levels of the half of the atoms that lie furthest from the defect. The atoms described are any hydroxyl's O, the nearest metal to any H on metal and, where electrons are trapped, the nearby metal or pair of metals whose spheres gain most s electrons in r²SCAN. Beside an H, those must also match the metals that hold the electrons in our DFT code. If that leaves no O or no metal, the most changed one is added, which is that within 4 Å whose 1s level the defect moves most, up or down. In, Ga and Zn count as bonded to O within 2.65, 2.35 and 2.5 Å, and to H within 2.45, 2.2 and 2.25, and H to O within 1.3.", "film's_making": "The film is modelled by 8 cubic, periodic and stoichiometric cells of 162 atoms, with no surface and no hydrogen of their own. A learned potential cooled each from a melt, at 30 K/ps from 1,900 to 700 K, at no pressure. Most compositions were cooled more slowly, but those like this one then tend to crystallise. r²SCAN relaxed the cells to zero pressure, though a cube keeps a shear stress of about 1 GPa, and aged them: it put a vacancy (neutral, and +2) or a proton at each O, or a hydride beside each metal atom, relaxed, undid that and relaxed again, and kept any form that was over 0.04 eV lower with no O–O or metal–metal bond. A wider search can still find lower ones. A sputtered or ALD film isn't made so, and its structure may differ.", "known_errors": "An initial-state shift can have the wrong sign beside a defect: in our first 450 or so defects, r²SCAN's hole added 0.4 to 1.0 eV at a hydroxyl, and took 0.3 to 1.0 eV from a metal with trapped electrons, 0.2 ± 0.1 from a hydride's metal and 0.1 ± 0.2 from an O beside a vacancy. Beside a charged defect that was alone, with no free carriers, the shifts would be roughly 0.2 eV higher for each positive charge and lower for each negative one, which can be 100% of them, and that isn't added. The few drawn atoms leave the zero of the shifts with a hole unsure by about 0.04 eV, or 8% of a shift of 0.5 eV. In five defects' cells, a cutoff of 600 eV or four k-points moved r²SCAN's shifts by at most 0.01 eV, or 2% of their mean size. Between gases, such shifts were within about 5% of those of PySCF with all electrons, though each metal had only two or three gases. No larger cell was tried, and no second code has repeated a film.", "lab_check": "Against hydroxyls' measured O 1s shifts in eight crystalline hydroxides and oxyhydroxides, r²SCAN's were 14% (0.16 eV) off on average, mostly too small, which passes our bar of 25%. LAK's and HSE06's were 12% off. In amorphous InGaZnO₄, ZnGa₂O₄ and ZnAl₂O₄, seven separations of O 1s from a metal's line, less the same in that metal's own oxide, were 92% (0.23 eV) off in r²SCAN, which misses that bar, though the sources themselves scatter by 0.1 to 0.3 eV. The shifts of metal–metal bonds in GaSe and InSe had the right sign and were 33% too small, but are too few for a test. No shift at a vacancy or a hydride was checked.", "series": "XPS shifts: added H atoms in amorphous In–Ga–Zn oxide (In:Ga:Zn = 1:1:2)", "cell": {"name": "cell 3, site 87", "atoms_with_no_defect": "In18 Ga18 Zn36 O90", "side_Å": 12.61, "film's_density_g/cm³": 5.67}, "charge": "−1", "hydrogen_is": "H on metal", "atoms_within_4_Å_of_the_defect_or_described_below,_by_their_numbers_in_this_cell,_xyz_in_Å": "H 162: 0.00 0.00 0.00; Zn 64: 1.55 0.96 0.01; In 3: 0.34 -1.90 -0.12; O 140: 2.11 -0.90 -0.96; O 133: 1.08 0.54 2.19; O 87: -1.79 1.04 -1.57; O 146: -0.99 -2.12 1.54; Zn 48: 0.28 -1.09 2.63; O 95: -1.07 -2.18 -1.64; O 110: 1.14 2.20 -1.57; Ga 34: -1.81 -0.65 -2.31; Zn 36: 1.49 -0.71 -2.74; Zn 47: -3.05 0.99 -0.02; Ga 32: -0.62 2.28 -2.24; O 102: -1.64 2.38 1.62; O 113: -0.24 -0.32 -3.49; In 4: 0.28 2.48 2.58; Zn 52: -2.49 -1.03 2.41; O 150: 3.45 0.88 0.75; O 86: -3.59 -0.75 -0.80; O 94: 1.97 3.00 1.16; O 85: 2.96 -2.24 1.44", "about_this_form": ["This form came from a search for H on metal, which usually isn't the lowest at this charge: in r²SCAN a hydroxyl beside a metal–metal bond is often lower."], "atoms": [{"line": "O 1s of atom 140", "is": "the most changed O within 4 Å", "neighbours_(and_how_many_O_each_metal_has)": "Zn at 1.90 Å (4 O), Zn at 2.17 Å (5 O), In at 2.20 Å (4 O), In at 2.34 Å (6 O)", "from_the_defect_Å": 2.48, "in_the_perfect_film": "Zn at 1.88 Å (4 O), Zn at 1.99 Å (5 O), In at 2.06 Å (4 O)", "moved_from_there_Å": 0.63, "initial-state_shift_in_r²SCAN_eV": -0.46, "of_which_the_change_from_the_perfect_film_eV": -0.34, "shift_with_the_hole_eV": {"r²SCAN": -0.76, "LAK": -0.78, "HSE06": -0.77}}, {"line": "Zn 2p of atom 64", "is": "the nearest metal to an H on metal", "neighbours": "O at 2.04, 2.05, 2.17, 2.27 and 2.39 Å; H at 1.82 Å; nearest metal In at 3.10 Å", "from_the_defect_Å": 1.82, "in_the_perfect_film": "O at 1.99, 2.01, 2.03, 2.17 and 2.18 Å; nearest metal In at 3.07 Å", "moved_from_there_Å": 0.24, "initial-state_shift_in_r²SCAN_eV": 0.05, "of_which_the_change_from_the_perfect_film_eV": 0.3, "shift_with_the_hole_eV": {"r²SCAN": -0.17, "LAK": -0.17, "HSE06": -0.18}}], "other_atoms_within_4_Å": {"columns": "the atom (and its neighbours), its distance from the defect in Å, its initial-state shift in r²SCAN, and the change in that from the perfect film, in eV", "rows": ["In 3 (4 O and 1 H, was 4 O) 1.93 -0.01 -0.09", "O 133 (In2Zn2) 2.50 -0.15 -0.29", "O 87 (Ga2Zn) 2.60 -0.11 -0.23", "O 146 (InZn3) 2.80 -0.34 -0.21", "Zn 48 (4 O) 2.86 0.17 -0.04", "O 95 (InGaZn) 2.93 -0.28 -0.08", "O 110 (Ga2Zn) 2.93 -0.04 -0.08", "Ga 34 (5 O) 3.01 -0.20 -0.09", "Zn 36 (4 O) 3.20 0.26 0.01", "Zn 47 (4 O) 3.21 -0.10 -0.02", "Ga 32 (4 O) 3.26 -0.30 -0.04", "O 102 (InGaZn) 3.31 -0.28 -0.06", "O 113 (Ga2Zn) 3.51 0.25 -0.23", "In 4 (6 O) 3.59 -0.19 -0.14", "Zn 52 (4 O) 3.62 0.10 0.01", "O 150 (In2GaZn) 3.64 -0.41 -0.09", "O 86 (In2GaZn) 3.76 -0.14 -0.11", "O 94 (In2GaZn) 3.78 -0.76 -0.17", "O 85 (In2Zn) 3.98 -0.14 -0.13"]}, "initial-state_shifts_in_r²SCAN_of_the_cell's_90_O": {"mean_change_from_the_perfect_film_of_the_12_within_4_Å_eV": -0.17, "greatest_eV": {"here": 0.78, "at_the_same_sites_in_the_perfect_film": 0.84}, "number_over_+0.8_eV": {"here": 0, "at_the_same_sites_in_the_perfect_film": 1}}, "rough_addition_to_the_shifts_beside_the_defect_if_it_were_alone,_with_no_background_or_free_carriers,_as_a_point_charge_in_the_film's_calculated_static_permittivity_eV": -0.23, "mean_seconds_for_one_hole_on_16_vCPUs,_with_the_last_two_starting_from_r²SCAN's_orbitals": {"the start in PBEsol": 246, "r²SCAN": 504, "LAK": 576, "HSE06": 2960}, "run_times": ["r²SCAN ground state, with core levels and field gradients, in VASP, 2 runs (162 to 163 atoms): 491 to 693 s each on 16 vCPUs (Intel Xeon).", "single points with a core hole in r²SCAN, then LAK, then HSE06, in VASP, 2 runs (163 atoms): 3,682 to 4,892 s each on 16 vCPUs (AMD EPYC, Intel Xeon).", "LAK ground state, with core levels and field gradients, in VASP (163 atoms): 1,022 s on 16 vCPUs (AMD EPYC).", "HSE06 ground state, with core levels and field gradients, in VASP (163 atoms): 1,382 s on 16 vCPUs (AMD EPYC)."]}